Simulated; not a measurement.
{"formula": "La3SbN2", "space_group": "Pmmn", "property": "effective masses", "method": {"name": "r²SCAN without spin–orbit coupling or phonons, as the bare bands' conductivity masses, averaged over each edge's carriers at 300 K", "program": "The DFT code and BoltzTraP2 26.3.1"}, "notes": ["A carrier's mass is the harmonic mean over directions.", "The distance to the next band is the least at one k-point, among the states within 0.1 eV of the edge."], "caution": "Some of these results are doubtful; see the notes after them.", "structure": {"origin_choice": 2, "cell": {"a": 4.385, "b": 12.608, "c": 5.341}, "sites": [["La", "2a", 0.25, 0.25, 0.2226], ["La", "4e", 0.25, 0.0258, 0.7498], ["Sb", "2b", 0.25, 0.75, 0.3077], ["N", "4e", 0.25, 0.0588, 0.1826]], "relaxed_in": "r²SCAN", "starting_structure": "a calculated one from the Alexandria database"}, "values": {"electron_mass_mₑ": 0.23, "electron_masses_by_direction_mₑ": {"along a": 0.12, "along c": 0.24, "along b": 1.1}, "electron_density_of_states_mass_mₑ": 0.29, "effective_density_of_conduction_states_at_300_K_per_cm3": 4e+18, "conduction_bottom_at": "Γ", "distance_to_the_next_conduction_band_eV": 0.19, "hole_mass_mₑ": 0.31, "hole_masses_by_direction_mₑ": {"along a": 0.14, "along c": 0.46, "along b": 1.9}, "hole_density_of_states_mass_mₑ": 0.47, "effective_density_of_valence_states_at_300_K_per_cm3": 8.2e+18, "valence_top_at": "Γ", "distance_to_the_next_valence_band_eV": 0.02}, "ground_state": {"method": "r²SCAN", "program": "dft", "energy_above_hull_meV_per_atom": 13, "magnetic_order": "none"}, "notes_on_the_results": {"notes": ["The gap of these bands, 0.14 eV, is well under HSE06's with spin–orbit coupling, 0.24, so a light band's mass is probably too light.", "The remaining notes are on the crystal's structure and ground state.", "In r²SCAN, a gap as narrow as this crystal's is often half the real one, or less."], "on_the_method": {"known_error": "These bands' gap is far from HSE06's, which our tests don't cover, and a light band's mass can then be off by a factor of two or more."}}, "run_times": {"this_property": ["r²SCAN single point with band energies (12 atoms, 80 k-points, bands at 46 k-points): 23 s on 4 vCPUs (AMD EPYC).", "r²SCAN single point with band energies, 5 runs (12 atoms, 80 k-points): from 13 s (bands at 74 k-points) to 20 s (bands at 320 k-points) on 16 vCPUs (AMD EPYC), summing to 79 s.", "BoltzTraP2, band interpolation and Boltzmann transport (12 atoms, 4 bands, 463 irreducible k-points): 18 s on 4 vCPUs (AMD EPYC).", "Together these used 24 vCPU-minutes."]}}